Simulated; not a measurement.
{"formula": "BaCeTcN4", "space_group": "P2_1/m", "property": "magnetic ground state among collinear orders", "method": {"name": "r²SCAN", "program": "dft", "known_error": "On compounds of Ce, Yb and the actinides in our tests, it told rightly whether a magnet has a net moment or is an antiferromagnet in 29 of 41, and gave moments to 30 of 43 that have no magnetic order. Its competing phases and elements may have used any of our builds. Put on one zero, their energies agreed within 0.13 meV per atom in nine of ten, but about one magnetic run in fifty ended in another state."}, "notes": ["The moments are spins alone, and a site's is that within a sphere whose radius is about 0.4 of its atom's shortest bond.", "r²SCAN leaves the 4f electron of trivalent Ce at the Fermi level, which can make an insulator a metal. A partly filled 4f shell has several states in r²SCAN, and a calculation can end in one that is up to 0.1 eV per atom above the lowest.", "Beside the open 4f shell of trivalent Ce, Eu or Yb, the gap in r²SCAN usually opens at the 4f levels, and was 4 to 8 times too narrow in our tests on five oxides.", "The moment on Ce is the spin alone, without the orbital moment, which opposes the spin and is usually larger."], "caution": "Some of these results are doubtful; see the notes after them.", "values": {"magnetic_order": "antiferromagnetic", "kind_of_order_is_decided_in_this_method": true, "net_moment_μB_per_formula_unit": 0.0, "site_moments_μB": {"Ce": [0.85, -0.85]}, "list_of_orders": [{"order": "the ground state's order (spins opposed in all of the Ce–Ce pairs at 3.87 Å, all at 4.78 Å, none at 5.86 Å, all at 7.16 Å and none at 7.42 Å)", "energy_meV_per_magnetic_atom": -36}, {"order": "spins opposed in all of the Ce–Ce pairs at 3.87 Å, all at 4.78 Å, none at 5.86 Å, none at 7.16 Å and all at 7.42 Å", "energy_meV_per_magnetic_atom": -35}, {"order": "spins opposed in all of the Ce–Ce pairs at 3.87 Å, none at 4.78 Å, none at 5.86 Å, none at 7.16 Å and none at 7.42 Å", "energy_meV_per_magnetic_atom": -35}, {"order": "spins opposed in all of the Ce–Ce pairs at 3.87 Å, none at 4.78 Å, none at 5.86 Å, all at 7.16 Å and all at 7.42 Å", "energy_meV_per_magnetic_atom": -35}, {"order": "parallel spins", "energy_meV_per_magnetic_atom": 0}]}, "structure": {"cell": {"a": 6.129, "b": 5.853, "c": 7.412, "beta": 106.5}, "sites": [["Ba", "2e", 0.2189, 0.25, 0.4266], ["Ce", "2e", 0.2841, 0.25, 0.9441], ["Tc", "2e", 0.7464, 0.25, 0.8286], ["N", "2e", 0.9264, 0.25, 0.6727], ["N", "2e", 0.9303, 0.25, 0.0609], ["N", "4f", 0.4453, 0.5073, 0.2046]], "relaxed_in": "r²SCAN", "starting_structure": "a calculated one from the Alexandria database"}, "ground_state": {"method": "r²SCAN", "program": "dft", "energy_above_hull_meV_per_atom": 0}, "notes_on_the_results": {"notes": ["By their coarse meshes of k-points, the list's energies can be several meV off.", "Spins are opposed in all of the Ce–Ce pairs at 3.87 Å and in all at 4.80 Å. The spins form alternating (010) layers, 2.9 Å apart.", "This is the lowest state found from 13 collinear starts. The list's distances and energies, per Ce, are from rougher runs with fewer k-points, on the structure relaxed from parallel spins. With the two compared states relaxed and with the full k-points, this state lies 6.7 meV per Ce below parallel spins. The list leaves out further states, from −34 up.", "The list's differences are far larger than the final runs', so its states probably have other fillings of the orbitals, and those differences aren't couplings of the spins."]}}